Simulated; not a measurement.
{"formula": "Y4RuAu", "space_group": "C2/c", "property": "orbital make-up of the electronic states", "method": {"name": "r²SCAN, with Löwdin's projections of the states", "program": "our DFT code", "known_error": "In our tests on 61 crystals, our DFT code and VASP agreed within 0.05 eV on a centre and 1 point on a share nine times in ten, but another choice of orbitals often changes a share by 10 to 60% of itself, and typically moves a centre by 0.1 eV, or by 0.3 for an early metal's d and 0.7 for a metal's p."}, "notes": ["Our DFT code projects the states on free atoms' orbitals, made orthogonal by Löwdin's method, and our own script averages over energy, so counts and shares are approximate.", "A shell's centre is the mean energy of the middle 80% of its filled states, over all its element's atoms, and its marks are the means around their 10% and 90% points. Its count includes its share of the bonds, so a formally empty shell has one too.", "Energies are from the Fermi level, and states are counted down to −12 eV, or −17 for Y 4d. A shell may have gaps between its marks, so its centre is a mean and needn't be a level. Weight in a distant band can pull a mark far out, and the centre too.", "Densities of states are of both spins, and are converged to about 5%, except beside narrow peaks and in dips. Those at the Fermi level are averaged over about 0.1 eV, so beside a steep edge they take in its tail.", "The rest of the states lies in shells that aren't named, such as most elements' outer s, or in no orbital, as between the atoms. Most metals' empty p shells aren't projected on, so their neighbours' counts and shares take in part of that weight.", "The d shell of Y is wide enough to take in part of the neighbours' states, so its weight in the filled states and at the Fermi level can be too high.", "These states are calculated without spin–orbit coupling, which would split Au 5d."], "values": {"filled_shells": {"Y 4d": {"electrons_per_atom": 2.0, "centre_eV": -1.69, "lower_mark_eV": -4.2, "upper_mark_eV": -0.2}, "Ru 4d": {"electrons_per_atom": 7.5, "centre_eV": -2.26, "lower_mark_eV": -3.0, "upper_mark_eV": -1.3}, "Au 5d": {"electrons_per_atom": 9.5, "centre_eV": -5.05, "lower_mark_eV": -5.2, "upper_mark_eV": -4.8}}, "states_at_the_fermi_level_per_eV_per_atom": 0.87, "mean_states_per_eV_per_atom_in_ranges_from_the_fermi_level": {"−1.5 to 0 eV": 0.7, "−0.3 to 0 eV": 0.84, "0 to 0.3 eV": 0.86, "0 to 1.5 eV": 0.98}, "shares_at_the_fermi_level_percent": {"Y 4d": 75, "Ru 4d": 6, "Au 5d": 2, "the rest": 18}, "states_at_the_fermi_level_per_eV_per_atom_of_its_element": {"Y 4d": 0.97, "Ru 4d": 0.29, "Au 5d": 0.083}}, "structure": {"cell": {"a": 8.384, "b": 12.258, "c": 6.303, "beta": 104.35}, "sites": [["Y", "8f", 0.101, 0.1712, 0.0328], ["Y", "8f", 0.1999, 0.4224, 0.4285], ["Ru", "4e", 0, 0.0022, 0.25], ["Au", "4e", 0, 0.6293, 0.25]], "relaxed_in": "r²SCAN", "starting_structure": "a calculated one from the Alexandria database"}, "ground_state": {"method": "r²SCAN", "program": "our DFT code", "energy_above_hull_meV_per_atom": 18, "magnetic_order": "none"}, "notes_on_the_results": {"notes": ["Within 1.5 eV of the Fermi level the density of states, per eV and atom and averaged over about 0.1 eV, is highest (1.13) at +1.35 eV. Within 1.5 eV of the Fermi level it is lowest (0.56) at −0.90 eV."]}, "run_times": {"this_property": ["Our DFT code, r²SCAN single point with density of states (12 atoms, 6×6×6 k-mesh, 1,100-point k-mesh for the density of states): 62 s on 16 vCPUs (AMD EPYC)."]}}